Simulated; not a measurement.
{"material": "amorphous SiO₂/largely crystalline HfO₂ with an oxide layer of Gd, at 3.6×10¹⁴ cations/cm²", "family": "thinner and thicker dipole layers between amorphous silica and largely crystalline hafnia", "design": {"dopant": "Gd", "codopant": null, "share": 50, "cations": 4}, "added_cations_1e14_per_cm2": {"Gd": 3.63}, "method": "Learned potentials made this structure. NEP89 quenched the two films, and PET-MAD relaxed them, and then, with every mass set to 25 u, melted the middle of the stack at 5000 K, held it at 3200 K for 4.5 ps, cooled it to 1400 K in 9 ps and then to 100 K, and relaxed it. r²SCAN in VASP at 420 eV (PAW, Γ point, dipole correction) then relaxed it for up to 12 steps, towards 0.12 eV/Å. Atoms tagged 0 stayed where the potentials put them, and those tagged 2 moved as one body. A threshold shift is the vacuum step of a blank, which is the same stack with a layer of HfO₂, less this stack's. The learned potential is poor for open 4f shells, so it melted Y in place of Gd, and only the DFT relaxation tells the two apart. There Gd is trivalent, with its 4f electrons held in the core, so their levels are left out of the gap. Our DFT code has no PAW file of Eu, Gd or Yb with 4f in the core, so VASP calculated these cells. The undoped ones are our DFT code's. The blank's layer has as many cations as this one. What HSE06 adds to the blank is taken from a blank with eight. No cell was tested for whether bonds still join the silica to the hafnia.", "check_against_measurements": "At this dose the method failed its check. With La, Al and Y, mean shifts from the blank were 0.165 V off, where predicting no shift gives 0.166, though the three came out in the measured order. From the stack with no layer, which wasn't the check's zero, they were 0.05 V off. The measured values were interpolated or scaled from other doses, and the other elements and quantities are unchecked at this one. Measured with Gd alone, in other stacks: about −0.35 V from a cap of unknown dose, though +0.11 V without the gate's silicon overlayer (Caraveo-Frescas et al., Applied Physics Letters, 2012).", "limits": "There is no silicon channel, gate metal or fixed charge, and the layer was put at the interface by hand. The potentials have no explicit long-range electrostatics. PET-MAD's energies favour large dipoles more than r²SCAN's do, so it probably exaggerates differences between layers. The slab's free faces can set its gap. The melt's height is fixed by an assumed volume for each oxide, which the added thickness mostly repeats.", "note": "This is one small glass. Its step scatters from glass to glass by 0.6 to 1.2 V, depending on the layer, so only the mean of many is a prediction. A state's shares are of its weight inside VASP's PAW spheres, and another division would give other shares.", "zero_of_the_shifts": "The blank only adds HfO₂ to HfO₂, which should shift nothing, yet its vacuum step lies 0.21 ± 0.05 V from that of the stack with no layer, for an unknown cause. So the zero of these shifts is unsure by about that much, and those from the blank were mostly more negative than the measured ones.", "threshold_shift_of_all_cells_V": {"mean": -0.266, "standard_error": 0.08, "cells": 127, "mean_from_the_stack_with_no_layer": -0.051}, "r2SCAN": {"vacuum_step_hafnia_less_silica_eV": -2.168, "slab_gap_eV": 3.508, "highest_filled_state_shares": {"O": 0.94, "Si": 0.01, "Hf": 0.0, "Gd": 0.05}, "lowest_empty_state_shares": {"O": 0.17, "Si": 0.0, "Hf": 0.83, "Gd": 0.0}, "threshold_shift_V": 0.995, "largest_force_left_eV_per_angstrom": 0.336, "dopants": {"Gd": {"effective_coordination_number": 4.54, "oxygen_bond_angstrom": 2.237, "share_of_its_oxygens_on_Si": 0.56, "share_of_its_oxygens_on_Hf": 0.56}}, "Si_O_Si_bridges": 42, "oxygens_on_one_Si": 12, "O_O_bonds": 0}, "structure_from_the_learned_potentials": {"cell_angstrom": [10.5, 10.5, 28.0], "elements": "O Si O Si O O O Si O O Si Si O O Si Si O Si O Si O O O O O O Si O O Si Si O Si O O O O O O O O O Si O Si Si Si Si O O O O O O O O Si Si O O O O Si Si O O Si O O O O Si O O Hf O Hf O O O O O O O Hf Hf O Hf O O O O O O O O O O O Hf O Hf O O O Hf Hf O Hf O Hf O O O O Hf O O O O O Hf Hf Hf O Hf O Hf O O O O O Hf Hf O Hf Hf Hf O Hf O Hf O Gd O O Gd O O O O Gd Gd", "tags": "1001101011100111000101100011100111001000000110010111100010001011001111101211211111111112221221112222222121112221222121212221111122212112222111221111111111", "positions_angstrom": [[6.259, 1.5, 12.243], [8.084, 5.656, 6.616], [2.458, 1.23, 7.812], [1.675, 3.321, 17.633], [4.216, 6.193, 9.972], [4.621, 7.228, 5.521], [2.426, 3.2, 9.856], [8.967, 0.831, 7.2], [3.708, 7.279, 12.306], [5.609, 8.223, 10.419], [2.832, 3.494, 11.402], [7.81, 8.662, 6.818], [7.625, 8.585, 8.451], [8.277, 5.149, 12.851], [2.186, 6.558, 12.145], [6.587, 9.209, 9.604], [8.011, 5.58, 8.245], [2.859, 3.557, 5.783], [8.404, 7.239, 6.289], [7.702, 6.599, 12.169], [5.014, 1.647, 7.259], [8.274, 7.71, 13.112], [9.375, 2.788, 12.284], [6.356, 9.006, 6.186], [0.539, 3.223, 7.981], [4.599, 8.04, 7.985], [5.85, 2.662, 11.202], [9.368, 4.554, 10.369], [6.091, 6.346, 12.096], [5.016, 5.669, 5.935], [3.93, 6.607, 8.411], [7.25, 10.058, 10.812], [1.217, 7.408, 9.23], [2.357, 4.959, 11.95], [9.648, 1.973, 6.252], [4.716, 5.544, 7.513], [1.193, 0.688, 10.506], [10.43, 6.488, 8.969], [6.643, 5.344, 5.851], [5.637, 10.237, 8.774], [2.336, 6.854, 8.169], [2.965, 3.714, 7.395], [6.07, 1.26, 8.406], [7.039, 3.744, 11.192], [4.928, 7.01, 11.194], [10.417, 3.417, 6.462], [4.815, 8.59, 6.455], [1.776, 0.781, 12.048], [9.85, 0.458, 8.495], [9.789, 9.457, 10.829], [8.304, 0.017, 13.22], [2.117, 2.365, 12.311], [1.591, 7.193, 10.79], [3.967, 4.629, 5.188], [7.546, 1.38, 7.759], [0.984, 8.976, 9.06], [6.905, 10.482, 12.37], [3.644, 0.997, 6.67], [3.87, 9.921, 6.24], [9.304, 4.615, 6.231], [4.446, 3.376, 11.568], [1.226, 3.705, 5.48], [9.017, 5.881, 9.498], [8.569, 3.954, 11.646], [8.76, 9.914, 6.413], [3.258, 1.998, 5.424], [0.148, 10.201, 9.714], [5.831, 9.581, 13.129], [5.789, 2.183, 9.668], [8.247, 6.774, 10.634], [2.91, 4.398, 17.473], [2.073, 2.758, 8.347], [8.569, 5.983, 18.532], [3.222, 9.08, 20.99], [8.609, 2.379, 17.17], [8.521, 8.686, 19.215], [1.47, 7.966, 21.275], [5.027, 10.364, 18.667], [1.529, 10.262, 18.487], [2.266, 1.975, 16.919], [0.126, 3.851, 17.258], [5.608, 4.606, 14.804], [4.558, 7.75, 19.13], [8.539, 3.067, 15.2], [1.35, 0.051, 16.541], [3.263, 6.105, 18.721], [2.929, 7.268, 17.119], [10.22, 0.053, 22.378], [8.469, 4.151, 22.804], [4.968, 4.15, 22.812], [1.653, 9.07, 15.189], [8.472, 1.345, 22.753], [1.472, 9.405, 22.802], [5.165, 5.603, 17.802], [4.81, 7.668, 15.477], [10.239, 6.706, 16.246], [10.219, 9.081, 20.989], [8.468, 9.403, 22.804], [4.969, 6.593, 22.755], [3.221, 5.3, 22.38], [10.217, 1.303, 20.794], [3.222, 0.05, 22.381], [1.467, 6.594, 22.747], [6.812, 1.308, 17.287], [1.466, 1.346, 22.751], [10.149, 10.006, 19.015], [10.202, 4.888, 19.02], [10.07, 9.171, 17.204], [6.72, 0.051, 22.38], [3.222, 3.831, 20.989], [8.468, 2.715, 21.278], [8.506, 3.393, 19.133], [6.716, 3.832, 20.991], [3.222, 1.304, 20.798], [4.97, 9.402, 22.808], [4.389, 5.754, 15.823], [6.714, 6.554, 20.798], [1.207, 7.15, 13.318], [6.717, 9.082, 20.988], [1.284, 6.08, 18.963], [10.219, 6.553, 20.794], [8.468, 7.966, 21.278], [6.718, 5.3, 22.382], [1.456, 7.095, 15.481], [7.24, 3.998, 17.009], [8.655, 7.554, 17.218], [5.26, 3.119, 19.108], [7.51, 4.799, 15.046], [1.472, 4.152, 22.804], [3.221, 6.554, 20.797], [4.973, 1.344, 22.757], [3.772, 10.249, 16.301], [8.471, 6.592, 22.748], [4.676, 8.69, 17.31], [6.646, 4.574, 18.775], [10.221, 3.829, 20.989], [4.97, 7.964, 21.279], [1.471, 2.715, 21.277], [10.221, 5.3, 22.377], [8.814, 0.844, 18.625], [7.008, 10.293, 18.708], [6.765, 8.83, 17.339], [4.969, 2.714, 21.281], [6.718, 1.306, 20.797], [4.534, 1.623, 17.571], [7.6, 6.527, 15.894], [1.338, 3.151, 19.223], [9.999, 8.91, 12.774], [10.191, 1.189, 16.197], [0.621, 0.36, 13.134], [2.676, 5.627, 14.938], [3.016, 10.344, 12.392], [9.548, 1.584, 13.969], [3.968, 9.258, 13.943]]}, "structure_after_r2SCAN": {"cell_angstrom": [10.5, 10.5, 28.0], "elements": "O Si O Si O O O Si O O Si Si O O Si Si O Si O Si O O O O O O Si O O Si Si O Si O O O O O O O O O Si O Si Si Si Si O O O O O O O O Si Si O O O O Si Si O O Si O O O O Si O O Hf O Hf O O O O O O O Hf Hf O Hf O O O O O O O O O O O Hf O Hf O O O Hf Hf O Hf O Hf O O O O Hf O O O O O Hf Hf Hf O Hf O Hf O O O O O Hf Hf O Hf Hf Hf O Hf O Hf O Gd O O Gd O O O O Gd Gd", "tags": "1001101011100111000101100011100111001000000110010111100010001011001111101211211111111112221221112222222121112221222121212221111122212112222111221111111111", "positions_angstrom": [[6.432, 1.578, 12.257], [8.084, 5.656, 6.616], [2.458, 1.23, 7.812], [1.94, 3.196, 17.217], [4.253, 6.163, 9.954], [4.621, 7.228, 5.521], [2.456, 3.134, 9.859], [8.967, 0.831, 7.2], [3.719, 7.232, 12.241], [5.671, 8.212, 10.436], [2.842, 3.429, 11.397], [7.81, 8.662, 6.818], [7.625, 8.585, 8.451], [8.327, 5.068, 12.735], [2.204, 6.484, 12.078], [6.612, 9.237, 9.609], [8.011, 5.58, 8.245], [2.859, 3.557, 5.783], [8.404, 7.239, 6.289], [7.731, 6.563, 12.152], [5.014, 1.647, 7.259], [8.318, 7.654, 13.106], [9.259, 2.64, 11.982], [6.356, 9.006, 6.186], [0.539, 3.223, 7.981], [4.599, 8.04, 7.985], [5.867, 2.654, 11.194], [9.384, 4.53, 10.26], [6.114, 6.326, 12.097], [5.016, 5.669, 5.935], [3.93, 6.607, 8.411], [7.296, 10.099, 10.799], [1.214, 7.411, 9.208], [2.36, 4.899, 11.868], [9.648, 1.973, 6.252], [4.716, 5.544, 7.513], [1.203, 0.681, 10.456], [10.43, 6.488, 8.969], [6.643, 5.344, 5.851], [5.637, 10.237, 8.774], [2.336, 6.854, 8.169], [2.965, 3.714, 7.395], [6.07, 1.26, 8.406], [6.974, 3.825, 11.066], [4.974, 6.978, 11.156], [10.417, 3.417, 6.462], [4.815, 8.59, 6.455], [1.975, 0.692, 11.9], [9.85, 0.458, 8.495], [9.809, 9.439, 10.831], [8.553, 0.097, 13.154], [2.068, 2.309, 12.304], [1.618, 7.188, 10.758], [3.967, 4.629, 5.188], [7.546, 1.38, 7.759], [0.984, 8.976, 9.06], [7.104, 10.565, 12.372], [3.644, 0.997, 6.67], [3.87, 9.921, 6.24], [9.304, 4.615, 6.231], [4.438, 3.28, 11.621], [1.226, 3.705, 5.48], [9.022, 5.889, 9.467], [8.529, 3.914, 11.472], [8.76, 9.914, 6.413], [3.258, 1.998, 5.424], [0.137, 10.191, 9.698], [6.071, 9.66, 13.19], [5.761, 2.142, 9.685], [8.266, 6.762, 10.622], [3.21, 4.246, 17.078], [2.073, 2.758, 8.347], [8.658, 5.733, 18.19], [3.432, 8.972, 20.555], [8.759, 2.11, 16.857], [8.701, 8.434, 18.818], [1.679, 7.858, 20.84], [5.182, 10.284, 18.222], [1.694, 9.931, 18.007], [2.532, 1.868, 16.47], [0.438, 3.761, 16.806], [5.678, 4.347, 14.527], [4.791, 7.628, 18.751], [8.804, 2.926, 14.96], [1.685, -0.045, 16.141], [3.514, 5.929, 18.374], [3.119, 7.11, 16.827], [10.43, -0.055, 21.943], [8.678, 4.043, 22.369], [5.177, 4.042, 22.376], [1.807, 8.835, 14.975], [8.681, 1.237, 22.318], [1.682, 9.297, 22.367], [5.395, 5.458, 17.472], [4.969, 7.533, 15.182], [10.372, 6.426, 16.133], [10.429, 8.973, 20.554], [8.678, 9.295, 22.369], [5.179, 6.485, 22.319], [3.431, 5.192, 21.945], [10.426, 1.195, 20.358], [3.432, -0.058, 21.946], [1.676, 6.486, 22.312], [7.041, 1.029, 16.84], [1.675, 1.238, 22.315], [10.278, 9.752, 18.471], [10.412, 4.731, 18.529], [10.02, 8.942, 16.719], [6.93, -0.057, 21.945], [3.432, 3.723, 20.554], [8.678, 2.607, 20.843], [8.754, 3.186, 18.707], [6.926, 3.724, 20.556], [3.431, 1.196, 20.363], [5.18, 9.294, 22.372], [4.551, 5.612, 15.504], [6.924, 6.446, 20.363], [1.174, 6.979, 13.231], [6.927, 8.974, 20.553], [1.54, 5.822, 18.591], [10.429, 6.445, 20.359], [8.678, 7.858, 20.843], [6.928, 5.192, 21.947], [1.569, 6.896, 15.319], [7.28, 3.657, 16.679], [8.716, 7.327, 16.868], [5.455, 2.962, 18.741], [7.587, 4.507, 14.791], [1.682, 4.044, 22.369], [3.431, 6.446, 20.361], [5.183, 1.236, 22.321], [3.896, 10.142, 15.885], [8.681, 6.484, 22.313], [4.806, 8.574, 16.958], [6.873, 4.444, 18.405], [10.43, 3.721, 20.554], [5.179, 7.856, 20.844], [1.681, 2.607, 20.842], [10.43, 5.192, 21.942], [8.92, 0.608, 18.33], [7.137, 10.078, 18.334], [6.876, 8.626, 17.014], [5.178, 2.606, 20.846], [6.928, 1.198, 20.361], [4.851, 1.607, 17.056], [7.67, 6.238, 15.587], [1.56, 2.972, 18.787], [10.095, 8.81, 12.774], [10.435, 1.028, 16.017], [0.993, 0.12, 13.092], [2.825, 5.525, 14.652], [3.345, 10.419, 12.029], [10.01, 1.661, 13.676], [4.105, 9.206, 13.686]]}, "run_times": ["melt and quench of 2 cells with the learned potential PET-MAD, 64 runs (154 atoms): 1,945 to 4,539 s each on 4 vCPUs (AMD EPYC, Intel Xeon).", "r²SCAN relaxation in VASP, 128 runs (154 atoms): 628 to 22,147 s each on 16 vCPUs (AMD EPYC, Intel Xeon).", "HSE06 single point in VASP, 4 runs (154 atoms): 990 to 1,889 s each on 16 vCPUs (AMD EPYC)."]}